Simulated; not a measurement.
{"material": "amorphous Hf₇₂Sr₂₈ oxynitride with 29% N", "nominal_atomic_percent": {"Hf": 28.77, "N": 17.41, "O": 42.62, "Sr": 11.19}, "how_its_cells_were_made": "The learned potential PET-MAD-S 1.6 cooled 6 melts of about 103 atoms (starting temperature 4500 K) at 98 to 99 K/ps, with its pressure corrected to DFT's, to 45% of their starting temperature, and then to 300 K in a few ps. VASP, in r²SCAN+rVV10 without spin, then relaxed each glass's atoms and volume at 0 K. Springs kept the hot anions from pairing. So fast a quench leaves more disorder than a real glass has, and the composition may really crystallise or unmix.", "cell": "Number 3 of 6. One cell's values scatter about the glass's.", "atoms_in_the_cell": {"Hf": 30, "N": 18, "O": 44, "Sr": 11}, "structure": {"method": "A learned potential's quench, last relaxed in r²SCAN+rVV10 by our DFT code.", "cubic_cell_side_angstrom": 11.433, "positions_angstrom": {"Hf": [[8.98, 3.06, 8.55], [8.51, 1.53, 3.83], [8.04, 8.51, 9.7], [4.88, 5.57, 4.36], [5.71, 10.79, 4.55], [11.16, 2.31, 6.17], [5.48, 1.97, 6.31], [8.62, 7.23, 1.28], [3.03, 8.09, 4.11], [10.53, 4.93, 11.21], [5.12, 10.41, 8.26], [3.18, 11.33, 2.74], [7.81, 4.23, 2.15], [1.32, 5.08, 8.82], [9.12, 10.47, 0.65], [11.08, 8.08, 10.26], [8.46, 1.99, 0.13], [2.96, 10.94, 6.19], [5.32, 4.47, 0.56], [9.06, 9.4, 3.74], [9.85, 5.91, 7.54], [2.11, 2.55, 11.32], [7.56, 4.35, 6.05], [0.62, 8.71, 2.32], [7.61, 5.47, 10.1], [1.91, 8.04, 7.38], [5.46, 7.44, 1.32], [11.27, 10.61, 5.54], [5.86, 10.46, 0.48], [2.51, 2.21, 8.17]], "N": [[0.81, 8.82, 8.81], [9.36, 6.74, 10.79], [9.98, 0.92, 5.1], [2.52, 3.69, 9.66], [5.9, 11.22, 6.5], [4.62, 7.26, 3.13], [2.34, 9.59, 2.76], [7.33, 8.87, 0.59], [9.69, 9.65, 10.31], [8.01, 4.97, 8.17], [1.15, 7.07, 3.35], [3.7, 0.7, 4.58], [7.02, 5.95, 0.88], [1.16, 0.6, 6.54], [7.24, 2.5, 7.14], [8.94, 3.81, 10.68], [3.6, 9.26, 7.75], [6.73, 2.94, 0.96]], "O": [[6.21, 5.95, 5.94], [9.22, 7.68, 8.25], [8.71, 11.19, 2.76], [7.16, 9.47, 4.35], [4.27, 3.1, 7.58], [3.36, 4.48, 3.69], [10.18, 0.72, 0.31], [2.75, 6.5, 8.52], [10.28, 1.58, 8.0], [9.58, 9.55, 5.77], [0.56, 3.6, 0.64], [9.65, 5.32, 1.69], [0.18, 3.32, 4.45], [3.4, 6.65, 5.57], [5.16, 11.16, 10.19], [3.86, 0.65, 7.73], [6.61, 1.23, 4.32], [0.87, 8.51, 0.33], [5.89, 4.71, 2.75], [4.17, 6.22, 0.42], [8.23, 3.74, 4.14], [4.52, 8.98, 0.5], [1.54, 9.33, 5.75], [7.49, 0.19, 0.34], [7.03, 9.64, 8.43], [4.15, 9.57, 4.92], [8.92, 6.1, 5.83], [3.7, 3.34, 0.85], [1.96, 1.14, 9.89], [8.02, 1.56, 9.59], [0.72, 6.12, 10.54], [8.74, 7.44, 3.34], [9.95, 8.93, 1.73], [1.25, 3.49, 7.25], [6.57, 7.11, 9.52], [9.13, 2.49, 2.12], [10.73, 4.58, 9.03], [5.14, 11.18, 2.24], [0.46, 6.27, 7.11], [9.76, 3.79, 6.62], [2.19, 1.18, 1.59], [11.15, 10.11, 3.65], [5.62, 3.63, 5.2], [5.82, 4.43, 10.09]], "Sr": [[4.77, 2.54, 3.06], [2.93, 8.12, 10.44], [2.24, 5.44, 1.73], [8.31, 0.09, 7.32], [1.76, 4.91, 5.34], [4.9, 5.56, 8.06], [7.44, 7.99, 6.33], [0.01, 1.8, 2.5], [11.42, 11.34, 9.41], [10.33, 5.57, 4.02], [5.67, 2.08, 9.6]]}}, "density": {"method": "The volume that VASP's r²SCAN+rVV10 gave after the learned potential's quench.", "known_error": "It was 4% from the measured density (root mean square) in 45 oxide glasses and dense films.", "g_per_cm3": 8.08}, "thermal_conductivity": {"method": "Calculated by the harmonic theory of Allen and Feldman, in r²SCAN+rVV10 without spin, by our plane-wave PAW DFT code. That relaxed the cell's atoms again at its volume, to 0.003 eV/Å, and found its force constants by perturbation theory, at 500 eV and Γ. They were interpolated to 4×4×4 wavevectors, with the long-ranged forces of the Born charges. A mode's diffusivity sums its couplings to the others by the heat flux, and we gave that sum's delta function a Gaussian's standard deviation of 0.96 meV, which is four spacings of the lower half of the modes. The modes have Bose–Einstein statistics, and the structure is frozen at every temperature. Anharmonicity, the long free paths of sound waves, any electrons' heat and a film's interfaces are left out.", "known_error": "It usually reads low, and it failed its check on films. For about 55 bulk oxide glasses at room temperature, it gave a median 0.8 of the measured value, and 0.65 to 1.1 for eight in ten. About a quarter of those were measured as diffusivities, which we multiplied by our own heat capacities. For 19 oxide and nitride films the median was 0.8 too, but that range was 0.5 to 1.6, and it predicted the changes between one laboratory's films no better than assuming none. In–Zn and In–Ga–Zn oxides read 0.45 to 0.75, and no oxide of Hf or Zr could be checked. Other temperatures are nearly unchecked, and the cold values can be much lower still, as Si₃N₄'s was at 100 K.", "at_300_k_w_per_m_k": 0.7, "along_x_y_and_z_at_300_k_w_per_m_k": [0.704, 0.705, 0.692], "by_temperature_w_per_m_k": {"100 K": 0.385, "150 K": 0.505, "200 K": 0.593, "250 K": 0.656, "300 K": 0.7, "400 K": 0.756, "500 K": 0.787, "600 K": 0.805}}, "dielectric_response": {"method": "Perturbation theory in r²SCAN+rVV10 by our DFT code, on a shifted 2×2×2 mesh, with the ions' part from the harmonic modes at Γ. One soft mode can dominate that part in a cell.", "known_error": "These weren't themselves checked against measurements. In 356 oxide cells both constants were a median 2% above those of a method in VASP, whose static constant erred by about 25% against measured oxides. That one was 1.6 to 1.8 times too high for five of nine films with much La or Zr, and only 0.4 to 0.6 of the four highest measured constants, those of Nb₂O₅, SrTa₂O₆, LaLuO₃ and a bismuth borate.", "electronic_dielectric_constant": 4.65, "static_dielectric_constant": 18.1, "mean_born_charges_e": {"Hf": 4.56, "N": -3.05, "O": -2.51, "Sr": 2.61}}, "run_times": ["r²SCAN+rVV10 relaxation, perturbation theory with a field and Allen–Feldman sums in our DFT code (103 atoms): 952 s on 16 vCPUs (AMD EPYC)."]}